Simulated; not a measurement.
{"formula": "CsGeB3O7", "space_group": "Pna2_1", "property": "Raman spectrum", "method": {"name": "harmonic modes at Γ, from force constants, Born charges and Raman tensors by perturbation theory in r²SCAN, with Placzek's formula for a powder's areas at 532 nm and 300 K, off resonance", "program": "The DFT code, with our own scripts for the modes, their symmetries and their areas", "known_error": "In our tests on 40 insulators, half of 110 measured Raman lines were met within 1.4%, and nine in ten within 7%; the line of largest area was the one that is measured strongest in 8 of 10 crystals (whose spectra we took from memory), and no efficiency was set against a measured one."}, "notes": ["Strongest means of largest area. Widths aren't calculated, and a narrow line may stand taller.", "Only a few kinds of bond are examined in naming a mode's motion, so it may also stretch others.", "Stability away from Γ wasn't calculated.", "The remaining notes are on the crystal's structure and ground state.", "The gap in r²SCAN is typically 20 to 30% too narrow, by our tests."], "caution": "Some of these results are doubtful; see the notes after them.", "structure": {"cell": {"a": 9.58, "b": 9.855, "c": 7.018}, "sites": [["Cs", "4a", 0.0035, 0.1723, 0], ["Ge", "4a", 0.2275, 0.3891, 0.4876], ["B", "4a", 0.0411, 0.718, 0.9531], ["B", "4a", 0.1517, 0.5644, 0.1919], ["B", "4a", 0.1733, 0.509, 0.8612], ["O", "4a", 0.0744, 0.6741, 0.1477], ["O", "4a", 0.0932, 0.6159, 0.8129], ["O", "4a", 0.1043, 0.8507, 0.9147], ["O", "4a", 0.1095, 0.2625, 0.4307], ["O", "4a", 0.1856, 0.5459, 0.3802], ["O", "4a", 0.1997, 0.4767, 0.0523], ["O", "4a", 0.2356, 0.4222, 0.7346]], "relaxed_in": "r²SCAN", "starting_structure": "a measured one from the Crystallography Open Database"}, "values": {"lines_allowed_by_symmetry": 141, "strongest_line_cm-1": 426, "strongest_line_percent_of_area": 17, "strongest_line_efficiency_1e-9_per_cm_per_sr": 26, "total_efficiency_1e-9_per_cm_per_sr": 150, "lines": [{"frequency_cm-1": 40, "symmetry": "B2", "area_percent_of_strongest": null, "kinetic_energy_and_motion": "Cs 50%, O 31%"}, {"frequency_cm-1": 42, "symmetry": "A1", "area_percent_of_strongest": null, "kinetic_energy_and_motion": "Cs 99%"}, {"frequency_cm-1": 47, "symmetry": "B1", "area_percent_of_strongest": null, "kinetic_energy_and_motion": "Cs 90%"}, {"frequency_cm-1": 50, "symmetry": "A2", "area_percent_of_strongest": null, "kinetic_energy_and_motion": "Cs 96%"}, {"frequency_cm-1": 52, "symmetry": "B2", "area_percent_of_strongest": "<1", "kinetic_energy_and_motion": "Cs 85%"}, {"frequency_cm-1": 55, "symmetry": "A1", "area_percent_of_strongest": 8, "kinetic_energy_and_motion": "Cs 75%"}, {"frequency_cm-1": 59, "symmetry": "A2", "area_percent_of_strongest": "<1", "kinetic_energy_and_motion": "Cs 73%"}, {"frequency_cm-1": 62, "symmetry": "A2", "area_percent_of_strongest": 8, "kinetic_energy_and_motion": "Cs 97%"}, {"frequency_cm-1": 66, "symmetry": "B1", "area_percent_of_strongest": 2, "kinetic_energy_and_motion": "Cs 69%, O 17%"}, {"frequency_cm-1": 69, "symmetry": "A1", "area_percent_of_strongest": 44, "kinetic_energy_and_motion": "O 42%, Ge 28%, Cs 25%"}, {"frequency_cm-1": 70, "symmetry": "B1", "area_percent_of_strongest": 1, "kinetic_energy_and_motion": "Cs 97%"}, {"frequency_cm-1": 72, "symmetry": "B2", "area_percent_of_strongest": "<1", "kinetic_energy_and_motion": "Cs 75%"}, {"frequency_cm-1": 82, "symmetry": "A2", "area_percent_of_strongest": "<1", "kinetic_energy_and_motion": "O 39%, Cs 28%, Ge 24%"}, {"frequency_cm-1": 85, "symmetry": "B1", "area_percent_of_strongest": "<1", "kinetic_energy_and_motion": "O 64%, Ge 19%"}, {"frequency_cm-1": 88, "symmetry": "A1", "area_percent_of_strongest": 3, "kinetic_energy_and_motion": "Cs 59%, O 20%, Ge 15%"}, {"frequency_cm-1": 95, "symmetry": "B2", "area_percent_of_strongest": 4, "kinetic_energy_and_motion": "Cs 46%, O 30%, Ge 17%"}, {"frequency_cm-1": 110, "symmetry": "A2", "area_percent_of_strongest": 2, "kinetic_energy_and_motion": "O 77%"}, {"frequency_cm-1": 114, "symmetry": "A1", "area_percent_of_strongest": 13, "kinetic_energy_and_motion": "O 75%, B 18%; shifts B₃O₇ groups"}, {"frequency_cm-1": 115, "symmetry": "B1", "area_percent_of_strongest": 3, "kinetic_energy_and_motion": "O 82%; turns B₃O₇ groups"}, {"frequency_cm-1": 121, "symmetry": "B2", "area_percent_of_strongest": "<1", "kinetic_energy_and_motion": "O 73%, B 18%"}, {"frequency_cm-1": 121, "symmetry": "B1", "area_percent_of_strongest": 6, "kinetic_energy_and_motion": "O 74%"}, {"frequency_cm-1": 121, "symmetry": "A1", "area_percent_of_strongest": 2, "kinetic_energy_and_motion": "O 68%, B 20%"}, {"frequency_cm-1": 128, "symmetry": "B2", "area_percent_of_strongest": 19, "kinetic_energy_and_motion": "O 84%; turns B₃O₇ groups"}, {"frequency_cm-1": 131, "symmetry": "A2", "area_percent_of_strongest": "<1", "kinetic_energy_and_motion": "O 75%, B 17%"}, {"frequency_cm-1": 135, "symmetry": "A2", "area_percent_of_strongest": 3, "kinetic_energy_and_motion": "O 72%, Ge 16%"}, {"frequency_cm-1": 145, "symmetry": "A1", "area_percent_of_strongest": 3, "kinetic_energy_and_motion": "O 96%; bends B₃O₇ groups"}, {"frequency_cm-1": 146, "symmetry": "B1", "area_percent_of_strongest": "<1", "kinetic_energy_and_motion": "O 58%, Ge 35%"}, {"frequency_cm-1": 160, "symmetry": "B2", "area_percent_of_strongest": 1, "kinetic_energy_and_motion": "O 87%; bends B₃O₇ groups"}, {"frequency_cm-1": 161, "symmetry": "A2", "area_percent_of_strongest": "<1", "kinetic_energy_and_motion": "O 80%"}, {"frequency_cm-1": 164, "symmetry": "A1", "area_percent_of_strongest": 7, "kinetic_energy_and_motion": "O 80%, Ge 17%; bends B₃O₇ groups"}, {"frequency_cm-1": 171, "symmetry": "A2", "area_percent_of_strongest": 13, "kinetic_energy_and_motion": "O 78%, Ge 21%; bends B₃O₇ groups"}, {"frequency_cm-1": 179, "symmetry": "B1", "area_percent_of_strongest": "<1", "kinetic_energy_and_motion": "O 78%"}, {"frequency_cm-1": 180, "symmetry": "B2", "area_percent_of_strongest": 2, "kinetic_energy_and_motion": "O 87%; bends B₃O₇ groups"}, {"frequency_cm-1": 182, "symmetry": "A2", "area_percent_of_strongest": 1, "kinetic_energy_and_motion": "O 64%, Ge 25%"}, {"frequency_cm-1": 185, "symmetry": "A1", "area_percent_of_strongest": 1, "kinetic_energy_and_motion": "O 87%; turns B₃O₇ groups"}, {"frequency_cm-1": 195, "symmetry": "B1", "area_percent_of_strongest": 9, "kinetic_energy_and_motion": "O 85%"}, {"frequency_cm-1": 201, "symmetry": "B2", "area_percent_of_strongest": "<1", "kinetic_energy_and_motion": "O 81%, Ge 16%; bends B₃O₇ groups"}, {"frequency_cm-1": 216, "symmetry": "A1", "area_percent_of_strongest": 16, "kinetic_energy_and_motion": "O 59%, Ge 34%"}, {"frequency_cm-1": 218, "symmetry": "B2", "area_percent_of_strongest": 6, "kinetic_energy_and_motion": "O 73%, Ge 18%"}, {"frequency_cm-1": 223, "symmetry": "A2", "area_percent_of_strongest": "<1", "kinetic_energy_and_motion": "O 90%"}, {"frequency_cm-1": 228, "symmetry": "B1", "area_percent_of_strongest": "<1", "kinetic_energy_and_motion": "O 81%"}, {"frequency_cm-1": 234, "symmetry": "A1", "area_percent_of_strongest": 28, "kinetic_energy_and_motion": "O 70%, Ge 25%"}, {"frequency_cm-1": 254, "symmetry": "B1", "area_percent_of_strongest": 3, "kinetic_energy_and_motion": "O 70%, Ge 20%"}, {"frequency_cm-1": 270, "symmetry": "B1", "area_percent_of_strongest": 2, "kinetic_energy_and_motion": "O 49%, Ge 46%"}, {"frequency_cm-1": 277, "symmetry": "A2", "area_percent_of_strongest": 1, "kinetic_energy_and_motion": "O 53%, Ge 41%"}, {"frequency_cm-1": 284, "symmetry": "B2", "area_percent_of_strongest": 1, "kinetic_energy_and_motion": "O 56%, Ge 33%"}, {"frequency_cm-1": 289, "symmetry": "B2", "area_percent_of_strongest": "<1", "kinetic_energy_and_motion": "Ge 60%, O 35%"}, {"frequency_cm-1": 300, "symmetry": "A2", "area_percent_of_strongest": 2, "kinetic_energy_and_motion": "Ge 47%, O 45%"}, {"frequency_cm-1": 300, "symmetry": "A1", "area_percent_of_strongest": 4, "kinetic_energy_and_motion": "O 47%, Ge 43%"}, {"frequency_cm-1": 320, "symmetry": "A2", "area_percent_of_strongest": 5, "kinetic_energy_and_motion": "O 65%, Ge 29%"}, {"frequency_cm-1": 321, "symmetry": "A1", "area_percent_of_strongest": 16, "kinetic_energy_and_motion": "O 67%, Ge 23%"}, {"frequency_cm-1": 321, "symmetry": "B2", "area_percent_of_strongest": "<1", "kinetic_energy_and_motion": "O 67%, Ge 22%"}, {"frequency_cm-1": 341, "symmetry": "B1", "area_percent_of_strongest": "<1", "kinetic_energy_and_motion": "O 67%, Ge 23%"}, {"frequency_cm-1": 377, "symmetry": "B2", "area_percent_of_strongest": 1, "kinetic_energy_and_motion": "O 93%; bends B₃O₇ groups"}, {"frequency_cm-1": 381, "symmetry": "A1", "area_percent_of_strongest": 2, "kinetic_energy_and_motion": "O 95%; bends B₃O₇ groups"}, {"frequency_cm-1": 381, "symmetry": "B1", "area_percent_of_strongest": 1, "kinetic_energy_and_motion": "O 91%; bends B₃O₇ groups"}, {"frequency_cm-1": 391, "symmetry": "A2", "area_percent_of_strongest": "<1", "kinetic_energy_and_motion": "O 94%; bends B₃O₇ groups"}, {"frequency_cm-1": 407, "symmetry": "B1", "area_percent_of_strongest": 1, "kinetic_energy_and_motion": "O 91%; bends B₃O₇ groups"}, {"frequency_cm-1": 416, "symmetry": "A2", "area_percent_of_strongest": "<1", "kinetic_energy_and_motion": "O 88%; bends B₃O₇ groups"}, {"frequency_cm-1": 425, "symmetry": "B2", "area_percent_of_strongest": "<1", "kinetic_energy_and_motion": "O 90%; bends B₃O₇ groups"}, {"frequency_cm-1": 426, "symmetry": "A1", "area_percent_of_strongest": 100, "kinetic_energy_and_motion": "O 88%; bends B₃O₇ groups"}, {"frequency_cm-1": 439, "symmetry": "B1", "area_percent_of_strongest": 2, "kinetic_energy_and_motion": "O 78%; bends B₃O₇ groups"}, {"frequency_cm-1": 439, "symmetry": "A1", "area_percent_of_strongest": 4, "kinetic_energy_and_motion": "O 86%; bends B₃O₇ groups"}, {"frequency_cm-1": 451, "symmetry": "A2", "area_percent_of_strongest": 1, "kinetic_energy_and_motion": "O 78%, B 18%; bends B₃O₇ groups"}, {"frequency_cm-1": 454, "symmetry": "B2", "area_percent_of_strongest": "<1", "kinetic_energy_and_motion": "O 75%, B 16%; bends B₃O₇ groups"}, {"frequency_cm-1": 470, "symmetry": "B2", "area_percent_of_strongest": 2, "kinetic_energy_and_motion": "O 84%; bends B₃O₇ groups"}, {"frequency_cm-1": 473, "symmetry": "A1", "area_percent_of_strongest": 10, "kinetic_energy_and_motion": "O 84%; bends B₃O₇ groups"}, {"frequency_cm-1": 475, "symmetry": "A2", "area_percent_of_strongest": "<1", "kinetic_energy_and_motion": "O 86%; bends B₃O₇ groups"}, {"frequency_cm-1": 476, "symmetry": "B1", "area_percent_of_strongest": 2, "kinetic_energy_and_motion": "O 81%; bends B₃O₇ groups"}, {"frequency_cm-1": 553, "symmetry": "A2", "area_percent_of_strongest": "<1", "kinetic_energy_and_motion": "O 88%; bends B₃O₇ groups"}, {"frequency_cm-1": 556, "symmetry": "B2", "area_percent_of_strongest": "<1", "kinetic_energy_and_motion": "O 93%; bends B₃O₇ groups"}, {"frequency_cm-1": 576, "symmetry": "B1", "area_percent_of_strongest": "<1", "kinetic_energy_and_motion": "O 85%; bends B₃O₇ groups"}, {"frequency_cm-1": 577, "symmetry": "A1", "area_percent_of_strongest": 3, "kinetic_energy_and_motion": "O 88%; bends B₃O₇ groups"}, {"frequency_cm-1": 598, "symmetry": "A1", "area_percent_of_strongest": 20, "kinetic_energy_and_motion": "O 68%, B 31%; bends B₃O₇ groups"}, {"frequency_cm-1": 603, "symmetry": "B2", "area_percent_of_strongest": "<1", "kinetic_energy_and_motion": "O 68%, B 31%; bends B₃O₇ groups"}, {"frequency_cm-1": 606, "symmetry": "A2", "area_percent_of_strongest": "<1", "kinetic_energy_and_motion": "O 68%, B 29%; bends B₃O₇ groups"}, {"frequency_cm-1": 611, "symmetry": "B1", "area_percent_of_strongest": "<1", "kinetic_energy_and_motion": "O 71%, B 27%; bends B₃O₇ groups"}, {"frequency_cm-1": 636, "symmetry": "A2", "area_percent_of_strongest": 2, "kinetic_energy_and_motion": "B 67%, O 30%; bends B₃O₇ groups"}, {"frequency_cm-1": 637, "symmetry": "A1", "area_percent_of_strongest": 1, "kinetic_energy_and_motion": "B 68%, O 28%; bends B₃O₇ groups"}, {"frequency_cm-1": 650, "symmetry": "B1", "area_percent_of_strongest": "<1", "kinetic_energy_and_motion": "B 49%, O 44%; bends B₃O₇ groups"}, {"frequency_cm-1": 653, "symmetry": "B2", "area_percent_of_strongest": "<1", "kinetic_energy_and_motion": "B 46%, O 45%; bends B₃O₇ groups"}, {"frequency_cm-1": 673, "symmetry": "B2", "area_percent_of_strongest": "<1", "kinetic_energy_and_motion": "B 61%, O 38%; bends B₃O₇ groups"}, {"frequency_cm-1": 677, "symmetry": "A1", "area_percent_of_strongest": 4, "kinetic_energy_and_motion": "O 59%, B 32%; bends B₃O₇ groups"}, {"frequency_cm-1": 678, "symmetry": "B1", "area_percent_of_strongest": 1, "kinetic_energy_and_motion": "B 57%, O 41%; bends B₃O₇ groups"}, {"frequency_cm-1": 678, "symmetry": "A2", "area_percent_of_strongest": "<1", "kinetic_energy_and_motion": "O 58%, B 34%; bends B₃O₇ groups"}, {"frequency_cm-1": 684, "symmetry": "B2", "area_percent_of_strongest": 1, "kinetic_energy_and_motion": "O 53%, B 43%; bends B₃O₇ groups"}, {"frequency_cm-1": 687, "symmetry": "B1", "area_percent_of_strongest": "<1", "kinetic_energy_and_motion": "O 76%, B 22%; bends B₃O₇ groups"}, {"frequency_cm-1": 692, "symmetry": "A2", "area_percent_of_strongest": 1, "kinetic_energy_and_motion": "O 75%, B 21%; bends B₃O₇ groups"}, {"frequency_cm-1": 694, "symmetry": "A1", "area_percent_of_strongest": 4, "kinetic_energy_and_motion": "O 68%, B 27%; bends B₃O₇ groups"}, {"frequency_cm-1": 705, "symmetry": "A2", "area_percent_of_strongest": "<1", "kinetic_energy_and_motion": "B 48%, O 48%; bends B₃O₇ groups"}, {"frequency_cm-1": 706, "symmetry": "B1", "area_percent_of_strongest": "<1", "kinetic_energy_and_motion": "B 54%, O 44%; bends B₃O₇ groups"}, {"frequency_cm-1": 708, "symmetry": "B2", "area_percent_of_strongest": "<1", "kinetic_energy_and_motion": "O 65%, B 34%; bends B₃O₇ groups"}, {"frequency_cm-1": 714, "symmetry": "A1", "area_percent_of_strongest": 3, "kinetic_energy_and_motion": "B 50%, O 46%; bends B₃O₇ groups"}, {"frequency_cm-1": 725, "symmetry": "B2", "area_percent_of_strongest": "<1", "kinetic_energy_and_motion": "O 72%, B 17%; stretches Ge–O"}, {"frequency_cm-1": 739, "symmetry": "A2", "area_percent_of_strongest": "<1", "kinetic_energy_and_motion": "O 62%, B 30%; bends B₃O₇ groups"}, {"frequency_cm-1": 752, "symmetry": "B1", "area_percent_of_strongest": 2, "kinetic_energy_and_motion": "O 69%, Ge 20%; stretches Ge–O"}, {"frequency_cm-1": 754, "symmetry": "A1", "area_percent_of_strongest": "<1", "kinetic_energy_and_motion": "O 66%, Ge 21%; stretches Ge–O"}, {"frequency_cm-1": 763, "symmetry": "B1", "area_percent_of_strongest": "<1", "kinetic_energy_and_motion": "O 90%"}, {"frequency_cm-1": 766, "symmetry": "A2", "area_percent_of_strongest": 2, "kinetic_energy_and_motion": "O 89%; bends B₃O₇ groups"}, {"frequency_cm-1": 767, "symmetry": "B2", "area_percent_of_strongest": "<1", "kinetic_energy_and_motion": "O 88%; bends B₃O₇ groups"}, {"frequency_cm-1": 771, "symmetry": "A1", "area_percent_of_strongest": 23, "kinetic_energy_and_motion": "O 88%; bends B₃O₇ groups"}, {"frequency_cm-1": 845, "symmetry": "A1", "area_percent_of_strongest": 73, "kinetic_energy_and_motion": "O 69%, B 30%; bends B₃O₇ groups"}, {"frequency_cm-1": 871, "symmetry": "B2", "area_percent_of_strongest": "<1", "kinetic_energy_and_motion": "O 63%, B 30%; stretches Ge–O"}, {"frequency_cm-1": 875, "symmetry": "A2", "area_percent_of_strongest": 8, "kinetic_energy_and_motion": "O 70%, B 24%; bends B₃O₇ groups"}, {"frequency_cm-1": 878, "symmetry": "B1", "area_percent_of_strongest": "<1", "kinetic_energy_and_motion": "O 71%, B 20%; bends B₃O₇ groups"}, {"frequency_cm-1": 898, "symmetry": "A1", "area_percent_of_strongest": 2, "kinetic_energy_and_motion": "B 57%, O 43%; stretches B–O"}, {"frequency_cm-1": 901, "symmetry": "A2", "area_percent_of_strongest": "<1", "kinetic_energy_and_motion": "B 57%, O 42%; stretches B–O"}, {"frequency_cm-1": 902, "symmetry": "B2", "area_percent_of_strongest": "<1", "kinetic_energy_and_motion": "B 54%, O 45%; stretches B–O"}, {"frequency_cm-1": 904, "symmetry": "B1", "area_percent_of_strongest": "<1", "kinetic_energy_and_motion": "B 54%, O 46%; stretches B–O"}, {"frequency_cm-1": 941, "symmetry": "B2", "area_percent_of_strongest": "<1", "kinetic_energy_and_motion": "O 81%; stretches B–O"}, {"frequency_cm-1": 943, "symmetry": "A1", "area_percent_of_strongest": 30, "kinetic_energy_and_motion": "O 85%; stretches B–O symmetrically"}, {"frequency_cm-1": 955, "symmetry": "A2", "area_percent_of_strongest": 5, "kinetic_energy_and_motion": "O 83%; stretches B–O"}, {"frequency_cm-1": 958, "symmetry": "B1", "area_percent_of_strongest": "<1", "kinetic_energy_and_motion": "B 57%, O 42%; stretches B–O antisymmetrically"}, {"frequency_cm-1": 962, "symmetry": "A1", "area_percent_of_strongest": "<1", "kinetic_energy_and_motion": "B 77%, O 23%; stretches B–O antisymmetrically"}, {"frequency_cm-1": 969, "symmetry": "B1", "area_percent_of_strongest": "<1", "kinetic_energy_and_motion": "O 70%, B 30%; stretches B–O"}, {"frequency_cm-1": 1008, "symmetry": "B2", "area_percent_of_strongest": "<1", "kinetic_energy_and_motion": "O 55%, B 45%; stretches B–O"}, {"frequency_cm-1": 1029, "symmetry": "B1", "area_percent_of_strongest": "<1", "kinetic_energy_and_motion": "B 53%, O 47%; stretches B–O"}, {"frequency_cm-1": 1031, "symmetry": "A1", "area_percent_of_strongest": 4, "kinetic_energy_and_motion": "O 54%, B 45%; stretches B–O"}, {"frequency_cm-1": 1033, "symmetry": "A2", "area_percent_of_strongest": "<1", "kinetic_energy_and_motion": "B 50%, O 49%; stretches B–O"}, {"frequency_cm-1": 1045, "symmetry": "A2", "area_percent_of_strongest": "<1", "kinetic_energy_and_motion": "B 65%, O 35%; stretches B–O antisymmetrically"}, {"frequency_cm-1": 1066, "symmetry": "B2", "area_percent_of_strongest": 1, "kinetic_energy_and_motion": "B 51%, O 49%; stretches B–O antisymmetrically"}, {"frequency_cm-1": 1078, "symmetry": "A1", "area_percent_of_strongest": "<1", "kinetic_energy_and_motion": "O 82%, B 18%; stretches B–O"}, {"frequency_cm-1": 1080, "symmetry": "A2", "area_percent_of_strongest": "<1", "kinetic_energy_and_motion": "O 78%, B 21%; stretches B–O"}, {"frequency_cm-1": 1087, "symmetry": "B1", "area_percent_of_strongest": "<1", "kinetic_energy_and_motion": "O 77%, B 23%; stretches B–O"}, {"frequency_cm-1": 1088, "symmetry": "B2", "area_percent_of_strongest": "<1", "kinetic_energy_and_motion": "O 66%, B 34%; stretches B–O"}, {"frequency_cm-1": 1217, "symmetry": "A1", "area_percent_of_strongest": "<1", "kinetic_energy_and_motion": "B 62%, O 37%; stretches B–O antisymmetrically"}, {"frequency_cm-1": 1225, "symmetry": "A2", "area_percent_of_strongest": "<1", "kinetic_energy_and_motion": "B 62%, O 37%; stretches B–O antisymmetrically"}, {"frequency_cm-1": 1228, "symmetry": "B2", "area_percent_of_strongest": "<1", "kinetic_energy_and_motion": "B 63%, O 37%; stretches B–O"}, {"frequency_cm-1": 1238, "symmetry": "B1", "area_percent_of_strongest": "<1", "kinetic_energy_and_motion": "B 63%, O 37%; stretches B–O"}, {"frequency_cm-1": 1350, "symmetry": "A1", "area_percent_of_strongest": 2, "kinetic_energy_and_motion": "B 73%, O 27%; stretches B–O"}, {"frequency_cm-1": 1353, "symmetry": "A2", "area_percent_of_strongest": "<1", "kinetic_energy_and_motion": "B 73%, O 27%; stretches B–O"}, {"frequency_cm-1": 1357, "symmetry": "B2", "area_percent_of_strongest": "<1", "kinetic_energy_and_motion": "B 74%, O 26%; stretches B–O"}, {"frequency_cm-1": 1362, "symmetry": "B1", "area_percent_of_strongest": "<1", "kinetic_energy_and_motion": "B 74%, O 26%; stretches B–O"}, {"frequency_cm-1": 1372, "symmetry": "B1", "area_percent_of_strongest": "<1", "kinetic_energy_and_motion": "B 71%, O 29%; stretches B–O"}, {"frequency_cm-1": 1377, "symmetry": "B2", "area_percent_of_strongest": "<1", "kinetic_energy_and_motion": "B 70%, O 30%; stretches B–O"}, {"frequency_cm-1": 1380, "symmetry": "A2", "area_percent_of_strongest": "<1", "kinetic_energy_and_motion": "B 70%, O 30%; stretches B–O"}, {"frequency_cm-1": 1385, "symmetry": "A1", "area_percent_of_strongest": "<1", "kinetic_energy_and_motion": "B 70%, O 30%; stretches B–O"}, {"frequency_cm-1": 1429, "symmetry": "A1", "area_percent_of_strongest": 9, "kinetic_energy_and_motion": "B 72%, O 28%; stretches B–O"}, {"frequency_cm-1": 1459, "symmetry": "B2", "area_percent_of_strongest": "<1", "kinetic_energy_and_motion": "B 71%, O 29%; stretches B–O"}, {"frequency_cm-1": 1459, "symmetry": "A2", "area_percent_of_strongest": "<1", "kinetic_energy_and_motion": "B 71%, O 29%; stretches B–O"}, {"frequency_cm-1": 1499, "symmetry": "B1", "area_percent_of_strongest": "<1", "kinetic_energy_and_motion": "B 70%, O 30%; stretches B–O"}], "optical_modes_by_where_symmetry_allows_them": {"Raman": "36A2", "Raman and infrared": "35A1 + 35B1 + 35B2"}, "mean_electronic_permittivity": 2.52}, "ground_state": {"method": "r²SCAN", "program": "dft", "energy_above_hull_meV_per_atom": 0, "magnetic_order": "none"}, "notes_on_the_results": {"notes": ["Its lines under 50 cm⁻¹ aren't counted among the strongest, in the shares or in the efficiencies. They lie close to the laser's own line, and their areas go nearly as the inverse square of an unsure frequency. As calculated, and in percent of the strongest line above 50 cm⁻¹, those areas are under 1 at 40, 1 at 42, under 1 at 47 and 6 at 50 cm⁻¹.", "The line at 845 cm⁻¹ is 73% as strong as the strongest, so the calculation's error could make them change places.", "In the vibration at 426 cm⁻¹, with the largest move of an atom taken as 0.1 Å, the first-order changes of length include 0.00 to +0.04 Å for B–O (1.35 to 1.49 Å long, and changing most at 1.49), +0.01 to +0.03 Å for Ge–O (1.73 to 1.77 Å long, and changing most at 1.77) and −0.09 to +0.02 Å for Cs–O (2.99 to 3.56 Å long, and changing most at 3.30).", "For the three strongest lines above 50 cm⁻¹, the sites with at least 15% of the kinetic energy are: O7 (34%), O4 (21%) and O3 (20%) in the A1 line at 426 cm⁻¹; B1 (25%), O3 (19%) and O5 (16%) in the A1 line at 845 cm⁻¹; Ge (28%), Cs (25%) and O7 (15%) in the A1 line at 69 cm⁻¹. An element's sites are numbered in the structure's order.", "Polar modes are given at their transverse frequencies, with only the Raman area that is scattered within about 15 cm⁻¹ of those. Their longitudinal and oblique waves scatter at other frequencies, up to 1523 cm⁻¹, and are left out of the lines, the total and the shares."]}, "run_times": {"this_property": ["r²SCAN DFPT Γ-point phonons, permittivity and Born charges with their ground state (48 atoms, 16 k-points, further k-points of its own for the field's response): 3.9 min on 16 vCPUs (Intel Xeon).", "r²SCAN DFPT Raman tensors and χ⁽²⁾ with their ground state (48 atoms, 12 k-points, further k-points of its own for the field's response): 5.2 min on 16 vCPUs (Intel Xeon).", "Together these used 2.4 vCPU-hours."]}}